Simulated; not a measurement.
{"formula": "Y5Al", "space_group": "P4/mmm", "property": "altermagnetism and spin splitting", "method": {"name": "r²SCAN", "program": "dft", "known_error": "Its classing of a given order agreed with a second analysis for all 137 antiferromagnets in our tests, so it is as sure as the calculated order and structure."}, "notes": ["The remaining notes are on the crystal's structure and ground state.", "r²SCAN can give a metal moments that are too large, or that the real one lacks, and can choose the wrong order."], "structure": {"cell": {"a": 3.691, "c": 13.343}, "sites": [["Y", "1a", 0, 0, 0], ["Y", "2g", 0, 0, 0.3657], ["Y", "2h", 0.5, 0.5, 0.1863], ["Al", "1d", 0.5, 0.5, 0.5]], "relaxed_in": "r²SCAN", "starting_structure": "a calculated one from the Alexandria database"}, "values": {"is_altermagnet": false, "largest_spin_moment_within_a_sphere_μB": 0.62}, "ground_state": {"method": "r²SCAN", "program": "dft", "energy_above_hull_meV_per_atom": 49, "magnetic_order": "antiferromagnetic"}, "notes_on_the_results": {"notes": ["In the calculated order, spins are parallel out to 13.31 Å, and opposed in all of the Y1–Y1 pairs at 13.34 Å and in all at 13.84 Å. That leaves out the Y atoms with smaller moments. An element's sites are numbered as they come in the structure. The real crystal's pattern can be another.", "It isn't an altermagnet, since a translation takes one spin's atoms to the other's, which makes the two spins' bands the same at every k-point. None of the orders that were searched is one."]}}